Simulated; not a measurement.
{"formula": "YIr2Ge4", "space_group": "Pnma", "property": "plasma frequency and Fermi velocity", "method": {"name": "r²SCAN", "program": "The DFT code and BoltzTraP2 26.3.1", "known_error": "In our tests on 28 metals, its plasma frequencies missed the measured ones by 13% in the median and were mostly too high, most of all in the magnets Fe and FeSn, at 1.7 and 2.6 times the measured."}, "notes": ["BoltzTraP2 interpolated the bands from 1425 irreducible k-points. The sums over the Fermi surface are at 300 K, without spin–orbit coupling. The plasma frequency is Drude's, unscreened. All electrons are taken to have one mean free path λ, which isn't calculated. Correlations that make electrons heavier are left out."], "values": {"plasma_frequency_eV": 2.95, "rms_fermi_velocity_1e5_m_per_s": 4.66, "resistivity_times_mean_free_path_1e-16_ohm_m2": 28.7, "lowest_plasma_frequency_eV": 1.53, "highest_plasma_frequency_eV": 4.36, "resistivity_times_mean_free_path_along_best_axis_1e-16_ohm_m2": 14.4, "resistivity_times_mean_free_path_along_worst_axis_1e-16_ohm_m2": 79.4}, "structure": {"cell": {"a": 17.137, "b": 4.16, "c": 6.764}, "sites": [["Y", "4c", 0.1422, 0.25, 0.0055], ["Ir", "4c", 0.2118, 0.25, 0.5222], ["Ir", "4c", 0.468, 0.25, 0.7505], ["Ge", "4c", 0.0653, 0.25, 0.4692], ["Ge", "4c", 0.3061, 0.25, 0.2295], ["Ge", "4c", 0.3191, 0.25, 0.809], ["Ge", "4c", 0.465, 0.25, 0.3693]], "relaxed_in": "r²SCAN", "starting_structure": "a calculated one from the Alexandria database"}, "ground_state": {"method": "r²SCAN", "program": "dft", "energy_above_hull_meV_per_atom": 10, "magnetic_order": "none"}, "notes_on_the_results": {"notes": ["The plasma frequency is 4.36 eV along b, 2.21 along c and 1.53 along a, with a root mean square of 2.95. On their own k-mesh, these sums have 0.26 states per eV and atom at the Fermi level.", "The resistivity times λ is 14.4 × 10⁻¹⁶ Ω m² along b, 44.7 along c and 79.4 along a, with a harmonic mean of 28.7."]}, "run_times": {"this_property": ["r²SCAN single point with band energies, 10 runs (28 atoms, 100 k-points): from 41 s (bands at 42 k-points) to 4.8 min (bands at 320 k-points) on 16 vCPUs (Intel Xeon), summing to 27 min.", "BoltzTraP2, band interpolation and Boltzmann transport, 5 runs (28 atoms, 10 bands): from 3 s (42 irreducible k-points) to 14 s (1,425 irreducible k-points) on 4 vCPUs (AMD EPYC), summing to 27 s.", "Together these used 7.2 vCPU-hours."]}}